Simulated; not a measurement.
{"formula": "BiTcO4F", "space_group": "C2/m", "property": "relaxed structure and formation energy", "method": {"name": "r²SCAN", "program": "dft", "known_error": "On oxides and halides in our tests, it missed measured formation enthalpies by 0.07 eV per atom and volumes by 1% on average. Its competing phases and elements may have used any of our builds. Put on one zero, their energies agreed within 0.13 meV per atom in nine of ten, but about one magnetic run in fifty ended in another state."}, "notes": ["A learned potential took the relaxation's first steps, and DFT finished it. No distortion of lower symmetry was looked for, except any that an order of spins or orbitals brings, so the crystal may be unstable against one.", "The values with spin–orbit coupling rest on a further run, with no atom moved and the spins started along c. All the others leave it out. In our tests on four compounds of Pb, formation energies lay 0.12 eV per atom below measured enthalpies on average without the coupling, and 0.03 below with it.", "The hull is built from a list of measured and predicted phases of these elements, in the same method. Most of those were relaxed by a learned potential and then loosely by DFT, which in a few left the potential's cell as it was.", "In our tests the cohesive energies of 22 transition metals missed by 0.4 eV per atom on average, and a compound carries its elements' errors in proportion.", "Without spin–orbit coupling, which lowers free atoms of Tl, Pb, Bi and Po, the cohesive energy is too high.", "The density takes Tc's mass number as 98.", "A label such as O1 counts that element's sites, in the structure's order.", "Our list of phases has no other structure of this formula, so none was compared.", "Technetium has no stable isotope, so this crystal is radioactive.", "r²SCAN can choose the wrong magnetic order, or give one to a crystal that really has none."], "caution": "Some of these results are doubtful; see the notes after them.", "values": {"formation_energy_eV_per_atom": -1.625, "energy_above_hull_meV_per_atom": 66, "cohesive_energy_eV_per_atom": 4.59, "band_gap_eV": 0.82, "gap_is_direct": false, "least_direct_gap_eV": 0.85, "density_g_per_cm3": 5.43, "volume_Å3_per_atom": 17.04, "magnetic_order": "antiferromagnetic", "kind_of_order_is_decided_in_this_method": true, "net_moment_μB_per_formula_unit": 0.0, "formation_energy_with_spin_orbit_eV_per_atom": -1.547, "band_gap_with_spin_orbit_eV": 0.84, "dimensions_of_bonding": 3, "is_polar": false, "nearest_neighbours_Å": {"Tc–O": 1.71, "Bi–F": 2.22}, "neighbours": {"Bi": "2 F at 2.22 and 2.34 Å and 6 O at 2.36 to 2.58 Å", "Tc": "4 O (1 at 1.71, 1 at 1.72 and 2 at 1.82 Å) [TcO₄ tetrahedron, angles 89 to 120°]", "O1": "1 Tc at 1.71 Å and 1 Bi at 2.58 Å (Tc–O–Bi 150°)", "O2": "1 Tc at 1.72 Å and 1 Bi at 2.55 Å (Tc–O–Bi 160°)", "O3": "1 Tc at 1.82 Å and 2 Bi at 2.36 and 2.50 Å", "F": "2 Bi at 2.22 and 2.34 Å (113° apart)"}, "shortest_distances_of_other_pairs_Å": {"Bi–Tc": 3.44, "Bi–Bi": 3.8}, "lowest_mixture_of_other_formulas": [{"formula": "BiTc3O12", "space_group": "R3c", "share_of_atoms": 0.468, "formation_energy_eV_per_atom": -1.425, "structure_is_by_analogy": true}, {"formula": "Bi7O5F11", "space_group": "C2", "share_of_atoms": 0.299, "formation_energy_eV_per_atom": -2.198, "structure_is_from": "the Materials Project"}, {"formula": "TcO2", "space_group": "P2_1/c", "share_of_atoms": 0.143, "formation_energy_eV_per_atom": -1.667, "structure_is_from": "the Materials Project"}, {"formula": "Bi3TcO8", "space_group": "P2_13", "share_of_atoms": 0.091, "formation_energy_eV_per_atom": -1.439, "structure_is_from": "the Materials Project"}], "energy_above_that_mixture_meV_per_atom": 66}, "structure": {"cell": {"a": 9.725, "b": 7.223, "c": 7.038, "beta": 105.2}, "sites": [["Bi", "4i", 0.2019, 0, 0.0932], ["Tc", "4i", 0.3518, 0, 0.7022], ["O", "4i", 0.2389, 0, 0.4699], ["O", "4i", 0.4672, 0, 0.2663], ["O", "8j", 0.1979, 0.323, 0.1447], ["F", "4i", 0.0176, 0, 0.8288]], "relaxed_in": "r²SCAN", "before_relaxation": {"source": "a calculated one from the Alexandria database", "space_group": "C2/m", "cell": {"a": 9.849, "b": 7.266, "c": 7.131, "beta": 105.51}, "sites": [["Bi", "4i", 0.2017, 0, 0.0934], ["Tc", "4i", 0.3516, 0, 0.7034], ["O", "4i", 0.2416, 0, 0.4676], ["O", "4i", 0.4664, 0, 0.2606], ["O", "8j", 0.2001, 0.3215, 0.1468], ["F", "4i", 0.0153, 0, 0.8283]]}}, "notes_on_the_results": {"notes": ["Through its 6 O and 2 F, Bi shares edges with 3 Bi and 1 Tc, and corners with 4 Tc. Through its 4 O, Tc shares an edge with 1 Bi, and corners with 4 Bi.", "The formation energy is relative to rhombohedral Bi, hcp Tc, O₂ molecules and F₂ molecules.", "The band gap is indirect, from Γ to the zone-boundary point k = (0, 0, 0.5). The least direct gap lies at a point near k = (0.08, 0, −0.31). Here k is in the reciprocal axes of the conventional cell.", "Spin–orbit coupling changes the gap by at most a third, and on average narrows the direct gaps by under a third of the least one, so the bands are taken not to be inverted by it.", "Without a U, the gap in r²SCAN of a compound with moments on an open d shell can be several times too narrow."]}, "run_times": {"relaxation_and_ground_state": ["The learned potential PET-MAD, first guess at the structure, which DFT may not use (14 atoms): 15 s on 4 vCPUs (AMD EPYC).", "r²SCAN single point, 7 runs (14 atoms): from 8 s (48 k-points, light settings) to 28 s (48 k-points, spin-polarised, light settings) on 4 vCPUs (Intel Xeon), summing to 2.5 min.", "r²SCAN single point, 12 runs (spin-polarised): from 6 s (28 atoms, 24 k-points, light settings) to 22 s (14 atoms, 180 k-points) on 16 vCPUs, summing to 2.3 min.", "r²SCAN relaxation, 4 runs (14 atoms, spin-polarised): from 12 s (180 k-points, 2 steps) to 44 s (180 k-points, 9 steps) on 16 vCPUs (Intel Xeon), summing to 99 s.", "r²SCAN single point with band energies, 3 runs (14 atoms, 180 k-points, spin-polarised): from 26 s (bands at 20 k-points) to 61 s (bands at 169 k-points) on 16 vCPUs (Intel Xeon), summing to 1.9 min.", "r²SCAN single point with band energies (14 atoms, 48 k-points, bands at 12 k-points, spin-polarised): 65 s on 4 vCPUs (Intel Xeon).", "r²SCAN+SOC single point with band energies, 2 runs (14 atoms, 48 k-points): 27 s (bands at 12 k-points) and 28 s (with a search for the band edges over many further k-points) on 16 vCPUs (Intel Xeon).", "Together these used 2.0 vCPU-hours."]}}